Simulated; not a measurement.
{"formula": "CsPuO2", "space_group": "R-3m", "property": "band gap", "method": {"name": "HSE06, without phonons or spin–orbit coupling", "program": "dft", "known_error": "We have no test on such magnets, and in our tests on four magnetic dioxides of actinides HSE06 missed the measured gap by 0.3 eV on average."}, "notes": ["The least direct gap is taken within one spin.", "HSE06 with spin–orbit coupling isn't set up here for magnets.", "Spin–orbit coupling, which is left out, splits a partly filled f shell, and may change this gap markedly.", "Coordinates of k are in the reciprocal axes of the conventional cell.", "The remaining notes are on the crystal's structure and ground state.", "A partly filled 5f shell has several states in r²SCAN, and a calculation can end in one that is up to 0.1 eV per atom above the lowest, with another gap and another ranking of the magnetic orders.", "r²SCAN can give a metal moments that are too large, or that the real one lacks, and can choose the wrong order."], "caution": "The crystal's structure or ground state is in some doubt; see the notes after the results.", "structure": {"cell": {"a": 3.665, "c": 20.511}, "sites": [["Cs", "3a", 0, 0, 0], ["Pu", "3b", 0, 0, 0.5], ["O", "6c", 0, 0, 0.2217]], "relaxed_in": "r²SCAN", "starting_structure": "a calculated one from the Alexandria database"}, "values": {"band_gap_eV": 0.6, "gap_type": "indirect", "valence_top_at": "Γ", "conduction_bottom_at": "zone-boundary point k = (0, 0.5, 1)", "least_direct_gap_eV": 1.14, "least_direct_gap_at": "zone-boundary point k = (0, 0.5, 1)", "band_gap_with_spin_orbit_eV": null}, "ground_state": {"method": "r²SCAN", "program": "dft", "energy_above_hull_meV_per_atom": 47, "band_gap_eV": 0.0, "band_gap_with_spin_orbit_eV": 0.0, "magnetic_order": "ferromagnetic", "kind_of_order_is_decided_in_this_method": false}, "notes_on_the_results": {"notes": ["Both edges belong to the majority spin.", "The structure was relaxed as a metal's, since r²SCAN leaves it no gap.", "The remaining notes are on the crystal's structure and ground state.", "The ground state's moments on plutonium are the spins alone, without the orbital moments that spin–orbit coupling brings. The real moments on plutonium, and their order, may be quite different, or they may vanish.", "The magnetic order is undecided, since the lowest states are too close to rank with confidence.", "A distortion to a lower symmetry strains the crystal by up to 1.0%, which is averaged out in the structure that is given.", "r²SCAN puts the filled 5f levels of plutonium too high and the empty ones too low, which can close a gap, and then makes its magnetic order unreliable. Such salts are usually insulators, so the real crystal may well have a gap.", "Spin–orbit coupling takes the ground state's density of states at the Fermi level from 0.11 to 0.14 per eV per atom."]}, "run_times": {"this_property": ["HSE06 single point with band energies, 2 runs (4 atoms, 192 k-points, bands at 5 k-points, spin-polarised): 2.7 to 3.9 min each on 16 vCPUs (Intel Xeon).", "PBEsol+U single point, 3 runs (4 atoms, 32 k-points, spin-polarised): 6 to 20 s each on 4 vCPUs (Intel Xeon), summing to 34 s.", "PBEsol+U search for the lowest filling of the orbitals (4 atoms, 32 k-points, spin-polarised, light settings): 26 s on 4 vCPUs (Intel Xeon).", "Together these used 1.8 vCPU-hours."]}}